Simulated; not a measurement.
{"formula": "SbPO4", "space_group": "Cmcm", "property": "refractive index and optical absorption", "method": {"name": "r²SCAN by independent particles, moved to HSE06's gap, without excitons, local fields, phonons or spin–orbit coupling", "program": "dft", "known_error": "In our tests on 54 crystals with direct gaps over 1.2 eV, it missed the refractive index measured below the gap by 3% on average, while Abbe numbers were about a quarter too high, and absorption near the edge was often only half the measured."}, "notes": ["Coordinates of k are in the reciprocal axes of the conventional cell.", "The remaining notes are on the crystal's structure and ground state.", "The gap in r²SCAN is typically 20 to 30% too narrow, by our tests."], "caution": "Some of these results are doubtful; see the notes after them.", "structure": {"cell": {"a": 6.841, "b": 6.597, "c": 7.376}, "sites": [["Sb", "4c", 0, 0.1032, 0.25], ["P", "4c", 0, 0.674, 0.25], ["O", "8f", 0, 0.1675, 0.5904], ["O", "8g", 0.1803, 0.5397, 0.25]], "relaxed_in": "r²SCAN", "starting_structure": "a calculated one from the Alexandria database"}, "values": {"refractive_index_at_long_wavelengths": 1.9, "electronic_permittivity": 3.6, "refractive_index_at_589_nm": 1.94, "refractive_index_at_589_nm_by_polarisation": {"along a": 1.99, "along b": 1.9, "along c": 1.93}, "birefringence_at_long_wavelengths": 0.073, "birefringence_at_589_nm": 0.088, "abbe_number": 30, "onset_of_direct_absorption_at_1_per_μm_eV": 5.18, "onset_above_band_gap_eV": 0.16, "onset_of_direct_absorption_at_10_per_μm_eV": 5.28, "direct_absorption_at_589_nm_per_μm": 0, "efficiency_of_an_ideal_solar_cell_0.5_μm_thick_by_direct_absorption_percent": 0.0}, "ground_state": {"method": "r²SCAN", "program": "dft", "energy_above_hull_meV_per_atom": 56, "magnetic_order": "none"}, "notes_on_the_results": {"notes": ["Every transition is moved up by 0.80 eV, which makes the least direct gap 5.17 eV, as in HSE06. The band gap in HSE06 is 5.02 eV, and without phonons nothing is absorbed between the two.", "The transition across r²SCAN's least direct gap, at a point near k = (0.5, 0.5, 0.41), is allowed: its Kane energy 2|p|²/m is 1.11 eV, as a mean over polarisations (0.00 along a, 0.00 along b and 3.3 along c). Another strong transition lies only 0.08 eV higher, and isn't counted.", "The polarisations' onsets lie close together: their spread, from where one reaches 1 per μm to where all do, is 0.05 eV.", "Up to 12 eV, the mean ε₂, smoothed by 0.1 eV, has 5 peaks, of which the lowest in energy and the most prominent are 5.1 at 6.1 eV, 3.9 at 7.3 eV, 4.1 at 8.3 eV and 2.2 at 10.6 eV.", "Spin–orbit coupling, which is left out, narrows the least direct gap by 0.10 eV, and may move the onsets by as much.", "The onsets share the error of HSE06's gap. In our tests on crystals other than halides to which it gave 4 to 6 eV, HSE06 missed 14 measured band gaps by 0.4 eV on average, nearly always too narrow, and 28 edges of absorption by as much, either way.", "The remaining notes are on the crystal's structure and ground state.", "The crystal lies 56 meV per atom above another structure of this formula, one from the Materials Project in space group P2_1/m, whose strongest bonds, judged by their lengths, form layers."]}, "run_times": {"this_property": ["HSE06 single point with band energies (12 atoms, 32 k-points, bands at 4 k-points): 22 s on 16 vCPUs (Intel Xeon).", "r²SCAN single point with independent-particle optics (12 atoms, 108 k-points, 81 bands, k·p interpolation between the k-points): 44 s on 4 vCPUs (Intel Xeon).", "r²SCAN single point with independent-particle optics (12 atoms, 108 k-points, 1 k-point for the optics, 22 empty bands): 17 s on 4 vCPUs (Intel Xeon).", "Together these used 9.9 vCPU-minutes."]}}